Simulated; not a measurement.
{"formula": "MgTaMoO6", "space_group": "P4_2nm", "property": "refractive index and optical absorption", "method": {"name": "r²SCAN+U by independent particles, moved to HSE06's gap, without excitons, local fields, phonons or spin–orbit coupling", "program": "dft", "known_error": "We have no test on magnets, and in our tests on 54 other crystals with direct gaps over 1.2 eV, it missed the refractive index measured below the gap by 3% on average."}, "notes": ["Those differ slightly, which adds to the error of any difference between the runs, and can by itself fail a check.", "In a magnet one shift for all transitions is crude, and those within an ion's own shell, which colour many such crystals, are missing.", "Spin–orbit coupling, which is left out, may change the gap and this spectrum.", "The onsets share the error of HSE06's gap. In our one test on a magnet of a 4d or 5d metal HSE06's gap was about 2 eV wider than the measured one, and in 44 magnetic insulators of 3d metals it missed by 0.7 eV on average.", "Coordinates of k are in the reciprocal axes of the conventional cell.", "The remaining notes are on the crystal's structure and ground state.", "The gap in r²SCAN+U may be too narrow, but a U on Mo or W can also open a gap in a crystal that is really a metal.", "r²SCAN+U can choose the wrong magnetic order, or give one to a crystal that really has none.", "A U can give moments to a compound with one d electron that really has none, as it does the metal SrVO₃, and VO₂, whose ions really pair."], "caution": "Some of these results are doubtful; see the notes after them.", "values": {"refractive_index_at_long_wavelengths": 2.36, "electronic_permittivity": 5.58, "refractive_index_at_589_nm": 2.58, "refractive_index_at_589_nm_by_polarisation": {"across c": 2.59, "along c": 2.56}, "birefringence_at_long_wavelengths": 0.02, "birefringence_at_589_nm": 0.024, "abbe_number": null, "onset_of_direct_absorption_at_1_per_μm_eV": 2.03, "onset_above_band_gap_eV": 0.24, "onset_of_direct_absorption_at_10_per_μm_eV": 3.41, "direct_absorption_at_589_nm_per_μm": 2.0, "efficiency_of_an_ideal_solar_cell_0.5_μm_thick_by_direct_absorption_percent": 17.3}, "structure": {"cell": {"a": 4.656, "c": 9.31}, "sites": [["Mg", "2a", 0, 0, 0], ["Ta", "2a", 0, 0, 0.3402], ["Mo", "2a", 0, 0, 0.6684], ["O", "4c", 0.1922, 0.1922, 0.4992], ["O", "4c", 0.2029, 0.2029, 0.8272], ["O", "4c", 0.2103, 0.2103, 0.1762]], "relaxed_in": "r²SCAN+U (U = 2.7 eV on Mo)", "starting_structure": "a calculated one from the Alexandria database"}, "ground_state": {"method": "r²SCAN+U", "program": "dft", "energy_above_hull_meV_per_atom": 43, "magnetic_order": "ferromagnetic", "kind_of_order_is_decided_in_this_method": false}, "notes_on_the_results": {"notes": ["Every transition is moved up by 0.31 eV, which makes the least direct gap 1.94 eV, as in HSE06. The band gap in HSE06 is 1.79 eV, and without phonons nothing is absorbed between the two.", "The transition across r²SCAN+U's least direct gap, at a point near k = (0.31, 0, 0), is forbidden or nearly so: its Kane energy 2|p|²/m is under 0.01 eV. The first transition at that point whose mean Kane energy is 1 eV or more lies 1.37 eV higher.", "The polarisations' onsets lie close together: their spread, from where one reaches 1 per μm to where all do, is 0.03 eV.", "Up to 9 eV, the mean ε₂, smoothed, has peaks of 0.65 at 2.4 eV, 6.3 at 4.2 eV, 6.5 at 6.4 eV and 3.6 at 7.8 eV.", "Light of 589 nm lies above the direct gap, so the index there is the real part of a complex one, which we haven't tested and which can change fast with the wavelength. The mean index rises by 0.0299 from 656 to 486 nm, for an Abbe number of 52.8, which doesn't count, since the crystal absorbs at or near those wavelengths.", "Sunlight (AM1.5G) offers 19.9 mA/cm² above the band gap of 1.79 eV, of which a film 500 nm thick on a mirror, with no reflection at its front, absorbs 12.7 by direct transitions. With only the radiative loss of a perfect absorber with that gap, a film's efficiency would be 17.3%.", "HSE06 can hold up moments and open a false gap in a compound of a 4d or 5d metal that is really a metal, as many ruthenates and molybdates are.", "The remaining notes are on the crystal's structure and ground state.", "The magnetic order is undecided, since the lowest states are too close to rank with confidence.", "The gap depends on the order: in r²SCAN+U and on the same k-points, another state, with opposed spins and no net moment, has a gap that is 0.17 eV wider."]}, "run_times": {"this_property": ["HSE06 single point with band energies (18 atoms, 75 k-points, bands at 10 k-points, spin-polarised): 71 s on 16 vCPUs (AMD EPYC).", "PBEsol+U single point, 2 runs (18 atoms, 18 k-points, spin-polarised): 12 to 13 s each on 4 vCPUs (AMD EPYC).", "PBEsol+U search for the lowest filling of the orbitals (18 atoms, 18 k-points, spin-polarised, light settings): 73 s on 4 vCPUs (AMD EPYC).", "HSE06 single point with band energies (18 atoms, 75 k-points, bands at 10 k-points, spin-polarised): 5.5 min on 16 vCPUs (AMD EPYC).", "r²SCAN+U single point with independent-particle optics, 2 runs (18 atoms, 196 k-points, spin-polarised): 95 s (1 k-point for the optics, 45 empty bands) and 12 min (68 empty bands) on 4 vCPUs (AMD EPYC).", "Together these used 2.8 vCPU-hours."]}}